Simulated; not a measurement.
{"formula": "CdFe2O4", "space_group": "Fd-3m", "property": "magnetic ground state among collinear orders", "method": {"name": "r²SCAN+U (U = 2.5 eV on Fe)", "program": "dft", "known_error": "On oxides and halides with a U in our tests, it told rightly whether a magnet has a net moment or is an antiferromagnet in 158 of 184, missed measured ordered moments by 0.3 μB on average, and gave an order to 10 of 11 that really have none. Its competing phases and elements may have used one too. Put on one zero, their energies agreed within 0.13 meV per atom in nine of ten, but about one magnetic run in fifty ended in another state."}, "notes": ["The moments are spins alone, and a site's is that within a sphere whose radius is about 0.4 of its atom's shortest bond.", "In our tests on oxides, the gap in r²SCAN with a U missed measured ones by 0.5 eV on average, and was about as often too wide as too narrow."], "caution": "Some of these results are doubtful; see the notes after them.", "structure": {"origin_choice": 2, "cell": {"a": 8.733}, "sites": [["Cd", "8a", 0.125, 0.125, 0.125], ["Fe", "16d", 0.5, 0.5, 0.5], ["O", "32e", 0.2673, 0.2673, 0.2673]], "relaxed_in": "r²SCAN+U (U = 2.5 eV on Fe)", "starting_structure": "a calculated one from the Materials Project"}, "values": {"magnetic_order": "antiferromagnetic", "kind_of_order_is_decided_in_this_method": true, "net_moment_μB_per_formula_unit": 0.0, "site_moments_μB": {"Fe": [4.02, -4.02], "O": [0.09, -0.09]}, "list_of_orders": [{"order": "the ground state's order (spins opposed in 2/3 of the Fe–Fe pairs at 3.09 Å and 1/3 at 5.35 Å)", "energy_meV_per_magnetic_atom": -17.0}, {"order": "spins opposed in 1/3 of the Fe–Fe pairs at 3.09 Å and 2/3 at 5.35 Å", "energy_meV_per_magnetic_atom": -13.3}, {"order": "spins opposed in 2/3 of the Fe–Fe pairs at 3.09 Å and 2/3 at 5.35 Å", "energy_meV_per_magnetic_atom": -9.1}, {"order": "spins opposed in half of the Fe–Fe pairs at 3.09 Å and half at 5.35 Å", "energy_meV_per_magnetic_atom": -6.9}, {"order": "parallel spins", "energy_meV_per_magnetic_atom": 0}]}, "ground_state": {"method": "r²SCAN+U", "program": "dft", "energy_above_hull_meV_per_atom": 15}, "notes_on_the_results": {"notes": ["By their coarse meshes of k-points, the list's energies can be several meV off.", "Spins are opposed in 2/3 of the Fe–Fe pairs at 3.09 Å. The spins form (210) layers 1.0 Å apart, two up and two down.", "This is the lowest state found from six collinear starts. The list's distances and energies, per Fe, are from rougher runs with fewer k-points, on the structure relaxed from parallel spins. With the two compared states relaxed and with the full k-points, this state lies 18.9 meV per Fe below parallel spins. The list leaves out the state without moments, which lies at +2670.", "In its magnetic order, a distortion strains the crystal by up to 0.5%, which is averaged out in the structure that is given."]}}